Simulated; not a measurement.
{"formula": "C6H16Cl4N2O4Pd", "space_group": "P-1", "property": "band gap", "method": {"name": "HSE06, without phonons or spin–orbit coupling, but for the values that name the coupling", "program": "dft", "known_error": ""}, "notes": ["If this gap lies between the filled and the empty d levels of Pd, excitations within that shell can absorb light far below it.", "Coordinates of k are in the reciprocal axes of the conventional cell."], "values": {"band_gap_eV": 3.56, "gap_type": "indirect", "valence_top_at": "zone-boundary point k = (0.5, 0, 0)", "conduction_bottom_at": "zone-boundary point k = (0, 0.5, 0.5)", "least_direct_gap_eV": 3.59, "least_direct_gap_at": "zone-boundary point k = (0.5, 0.5, 0)", "band_gap_with_spin_orbit_eV": 3.49}, "structure": {"cell": {"a": 6.373, "b": 7.295, "c": 8.471, "alpha": 80.38, "beta": 84.49, "gamma": 68.14}, "sites": [["N", "2i", 0.3285, 0.2616, 0.1469], ["H", "2i", 0.1017, 0.847, 0.4534], ["H", "2i", 0.0858, 0.4791, 0.2695], ["H", "2i", 0.2129, 0.2658, 0.0683], ["H", "2i", 0.3169, 0.3779, 0.5205], ["H", "2i", 0.4169, 0.3485, 0.0921], ["H", "2i", 0.4452, 0.1171, 0.1677], ["H", "2i", 0.4601, 0.4556, 0.3479], ["H", "2i", 0.4666, 0.8023, 0.5798], ["Pd", "1a", 0, 0, 0], ["C", "2i", 0.1144, 0.1853, 0.3832], ["C", "2i", 0.2176, 0.3327, 0.2988], ["C", "2i", 0.3938, 0.3414, 0.404], ["O", "2i", 0.0508, 0.7388, 0.5164], ["O", "2i", 0.1935, 0.0096, 0.3613], ["Cl", "2i", 0.1911, 0.6842, 0.9298], ["Cl", "2i", 0.2264, 0.1301, 0.8212]], "relaxed_in": "r²SCAN+rVV10", "starting_structure": "a measured one from the Crystallography Open Database"}, "ground_state": {"method": "r²SCAN+rVV10", "program": "dft", "energy_above_hull_meV_per_atom": 107, "band_gap_eV": 2.13, "magnetic_order": "none"}, "notes_on_the_results": {"notes": ["The gap with spin–orbit coupling is HSE06's, less the 0.07 eV that the coupling takes from the gap in r²SCAN on this structure.", "The remaining notes are on the crystal's structure and ground state.", "Its volume ends 6% smaller than in the measured structure from which it began. The calculation leaves out thermal and zero-point expansion."]}, "run_times": {"this_property": ["HSE06 single point with band energies (33 atoms, 36 k-points, bands at 7 k-points): 24 s on 16 vCPUs (AMD EPYC).", "r²SCAN single point, 2 runs (33 atoms): 6 s (36 k-points) and 25 s (120 k-points) on 16 vCPUs.", "r²SCAN single point with band energies, 2 runs (33 atoms, 36 k-points): 10 s (bands at 111 k-points) and 11 s (bands at 81 k-points) on 16 vCPUs (AMD EPYC).", "r²SCAN+SOC single point with band energies (33 atoms, 36 k-points, with a search for the band edges over many further k-points): 16 s on 16 vCPUs (AMD EPYC).", "Together these used 25 vCPU-minutes.", "Of these, the runs added for a study of the band edges with spin–orbit coupling (methods run: r²SCAN, r²SCAN+SOC) used 18 vCPU-minutes.", "A calculation may also rest on runs that weren't added for it."]}}